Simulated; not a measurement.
{"formula": "ScNbO4", "space_group": "P2/c", "property": "relaxed structure and formation energy", "method": {"name": "r²SCAN", "program": "dft", "known_error": "On oxides and halides in our tests, it missed measured formation enthalpies by 0.07 eV per atom and volumes by 1% on average. Its competing phases and elements may have used one too. Put on one zero, their energies agreed within 0.13 meV per atom in nine of ten, but about one magnetic run in fifty ended in another state."}, "notes": ["A learned potential took the relaxation's first steps, and DFT finished it. No distortion of lower symmetry was looked for, except any that an order of spins or orbitals brings, so the crystal may be unstable against one.", "The hull is built from a list of measured and predicted phases of these elements, in the same method. Most of those were relaxed by a learned potential and then loosely by DFT, which in a few left the potential's cell as it was.", "In our tests the cohesive energies of 22 transition metals missed by 0.4 eV per atom on average, and a compound carries its elements' errors in proportion.", "A label such as O1 counts that element's sites, in the structure's order.", "The formation energy is relative to hcp Sc (ferromagnetic in r²SCAN, unlike the real metal; the moments lower that metal by about 40 meV per Sc atom), bcc Nb and O₂ molecules.", "In a wide-gap oxide of Ti, V, Nb, Ta, Mo or W, the gap in r²SCAN is typically 0 to 15% below the measured edge of absorption, by our tests."], "values": {"formation_energy_eV_per_atom": -3.36, "energy_above_hull_meV_per_atom": 0, "cohesive_energy_eV_per_atom": 7.0, "band_gap_eV": 4.0, "gap_is_direct": false, "least_direct_gap_eV": 4.05, "density_g_per_cm3": 4.8, "volume_Å3_per_atom": 11.64, "magnetic_order": "none", "dimensions_of_bonding": 3, "is_polar": false, "nearest_neighbours_Å": {"Nb–O": 1.88, "Sc–O": 2.06}, "neighbours": {"Sc": "6 O (2 at 2.06, 2 at 2.10 and 2 at 2.20 Å) [ScO₆ octahedron, angles 79 to 109°]", "Nb": "6 O (2 at 1.88, 2 at 1.97 and 2 at 2.17 Å) [NbO₆ octahedron, uneven bonds, angles 75 to 105°]", "O1": "1 Nb at 1.88 Å and 2 Sc at 2.10 and 2.20 Å", "O2": "2 Nb at 1.97 and 2.17 Å and 1 Sc at 2.06 Å"}, "shortest_distances_of_other_pairs_Å": {"Sc–Sc": 3.28, "Nb–Nb": 3.29, "Sc–Nb": 3.56}, "lowest_mixture_of_other_formulas": [{"formula": "Sc11Nb3O24", "space_group": "P1", "share_of_atoms": 0.576, "formation_energy_eV_per_atom": -3.614, "structure_is_from": "the Materials Project"}, {"formula": "Nb2O5", "space_group": "C2/c", "share_of_atoms": 0.424, "formation_energy_eV_per_atom": -2.889, "structure_is_from": "the Materials Project"}], "energy_above_that_mixture_meV_per_atom": -54}, "measured": ["The measured band gap is 4.8 eV, from a fit that includes the exciton, at room temperature, by diffuse reflectance, on a powder, taken here to be of the form with space group P2/c (Garg et al., The Journal of Physical Chemistry Letters, 2023).", "The measured optical gap is 4.8 eV, from a fit with excitons, not a Tauc plot, at room temperature, by diffuse reflectance, on a powder, taken here to be of the form with space group P2/c (Garg et al., arXiv:2401.13477, 2024).", "A measured gap includes the effects of vibrations and of spin–orbit coupling, which usually narrow it, and an optical one is lower again by the exciton's binding. Where the gap is indirect, a value that isn't said to be direct or indirect may be the lowest direct gap.", "Measured: band gap 4.8 eV (monoclinic wolframite-type, powder, UV-vis diffuse reflectance)."], "structure": {"cell": {"a": 4.821, "b": 5.689, "c": 5.093, "beta": 91.08}, "sites": [["Sc", "2e", 0, 0.1824, 0.25], ["Nb", "2f", 0.5, 0.6838, 0.25], ["O", "4g", 0.236, 0.1144, 0.5928], ["O", "4g", 0.2815, 0.3937, 0.0621]], "relaxed_in": "r²SCAN", "before_relaxation": {"source": "a calculated one from the Materials Project", "space_group": "P2/c", "cell": {"a": 4.843, "b": 5.728, "c": 5.128, "beta": 90.88}, "sites": [["Sc", "2e", 0, 0.1804, 0.25], ["Nb", "2f", 0.5, 0.6838, 0.25], ["O", "4g", 0.2345, 0.1135, 0.5919], ["O", "4g", 0.2808, 0.3932, 0.0648]]}}, "notes_on_the_results": {"notes": ["Through its 6 O, Sc shares edges with 2 Sc, and corners with 8 Nb. Through its 6 O, Nb shares edges with 2 Nb, and corners with 8 Sc.", "Another structure of this formula, one built by analogy with a form of LuNbO₄, in space group C2/c, lies 29 meV per atom above the crystal.", "The relaxed crystal is itself among the listed phases, one from the Materials Project, and the Materials Project or the COD lists a sample in its space group.", "No moments survive from a start with parallel spins.", "The band gap is indirect, from a point near k = (0.07, 0, −0.35) to Γ. The least direct gap lies at Γ. Here k is in the reciprocal axes of the conventional cell."]}, "run_times": {"relaxation_and_ground_state": ["r²SCAN single point, 2 runs (12 atoms): 8 s (72 k-points, spin-polarised) and 9 s (300 k-points) on 4 vCPUs.", "r²SCAN relaxation (12 atoms, 72 k-points, 5 steps): 10 s on 4 vCPUs (Intel Xeon 6975P-C).", "r²SCAN single point with band energies, 3 runs (12 atoms, 72 k-points): from 11 s (bands at 10 k-points) to 14 s (bands at 31 k-points) on 4 vCPUs (Intel Xeon), summing to 37 s.", "Together these used 4.3 vCPU-minutes."]}}